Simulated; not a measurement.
{"formula": "CaLaGa3O7", "space_group": "Cmm2", "property": "phonon spectrum", "method": {"name": "harmonic phonons by finite displacements in r²SCAN", "program": "Our DFT code for the forces and phonopy 4.13 for the interpolation, with our own scripts for the force constants and sums", "known_error": "In our tests of r²SCAN, 11 of 136 crystals with a measured structure had an imaginary mode, and in 7 crystals whose lowest mode was at 20i to 73i cm⁻¹, VASP's lay within 9 cm⁻¹ of it."}, "notes": ["The force constants are from frozen waves at 6 distinct wavevectors, on a superlattice that is at least 10 Å across.", "The LO–TO splitting is from Born charges and ε∞ found by perturbation theory in our DFT code with r²SCAN.", "The optical frequencies at Γ are without the shift of the longitudinal modes.", "The zone's boundary is listed only where a wave doubles the cell.", "A negative frequency is an imaginary one.", "Wavevectors q are in the reciprocal axes of the conventional cell.", "The remaining notes are on the crystal's structure and ground state.", "The gap in r²SCAN is typically 20 to 30% too narrow, by our tests."], "caution": "Some of these results are doubtful; see the notes after them.", "structure": {"cell": {"a": 11.117, "b": 11.372, "c": 5.267}, "sites": [["Ca", "4d", 0.1589, 0, 0], ["La", "4e", 0, 0.3357, 0.0256], ["Ga", "4c", 0.25, 0.25, 0.5288], ["Ga", "4d", 0.3514, 0, 0.5524], ["Ga", "4e", 0, 0.14, 0.4822], ["O", "2a", 0, 0, 0.3125], ["O", "2b", 0, 0.5, 0.7105], ["O", "4d", 0.3608, 0, 0.2108], ["O", "4e", 0, 0.1399, 0.8239], ["O", "8f", 0.124, 0.2179, 0.3166], ["O", "8f", 0.2139, 0.3756, 0.733]], "relaxed_in": "r²SCAN", "starting_structure": "a calculated one from the Materials Project"}, "values": {"has_imaginary_modes": true, "most_imaginary_frequency_cm-1": -30, "most_imaginary_at": "q = (1, 0, 1/2)", "highest_frequency_cm-1": 807, "optical_frequencies_at_gamma_cm-1": [-26, 58, 63, 67, 99, 104, 114, 116, 122, 137, 142, 146, 146, 157, 158, 165, 165, 169, 170, 179, 195, 207, 209, 214, 214, 221, 228, 230, 230, 234, 235, 241, 252, 258, 270, 276, 284, 297, 301, 302, 311, 330, 399, 411, 414, 465, 504, 509, 512, 515, 516, 521, 533, 536, 552, 645, 648, 649, 660, 661, 673, 674, 677, 693, 745, 749, 770, 787, 798], "highest_longitudinal_frequency_at_gamma_cm-1": 807, "frequencies_at_zone_boundary_cm-1": {"q = (1, 0, 1/2)": [-30, 17, 55, 63, 76, 85, 94, 110, 112, 112, 123, 126, 126, 130, 142, 145, 150, 157, 158, 160, 162, 172, 175, 184, 185, 186, 192, 196, 201, 215, 219, 221, 225, 245, 248, 251, 265, 279, 298, 304, 309, 313, 322, 332, 352, 358, 361, 364, 476, 503, 510, 510, 513, 516, 552, 557, 572, 574, 644, 649, 663, 673, 676, 679, 682, 693, 735, 738, 747, 749, 781, 790], "q = (1/2, 1/2, 0)": [-25, -10, 57, 60, 69, 77, 93, 96, 110, 114, 119, 126, 133, 135, 142, 145, 147, 158, 158, 167, 169, 180, 184, 187, 194, 195, 207, 207, 220, 225, 228, 230, 234, 238, 242, 254, 263, 274, 289, 292, 298, 315, 320, 336, 392, 399, 401, 423, 467, 508, 508, 511, 513, 517, 529, 532, 542, 549, 648, 657, 660, 661, 667, 669, 671, 688, 736, 742, 758, 762, 788, 802], "q = (1/2, 1/2, 1/2)": [23, 64, 73, 75, 82, 86, 92, 100, 101, 106, 114, 120, 125, 128, 130, 136, 141, 147, 157, 164, 165, 168, 182, 186, 187, 188, 199, 204, 207, 213, 223, 228, 237, 242, 250, 256, 270, 273, 289, 298, 303, 308, 320, 331, 342, 346, 374, 377, 478, 504, 506, 511, 518, 531, 535, 537, 574, 582, 656, 656, 660, 661, 665, 682, 687, 693, 725, 737, 750, 759, 781, 790], "q = (1, 0, 0)": [44, 47, 65, 68, 76, 76, 86, 94, 99, 101, 104, 109, 120, 134, 144, 151, 154, 160, 168, 172, 176, 176, 184, 188, 193, 197, 197, 201, 206, 212, 223, 230, 239, 242, 244, 257, 272, 274, 277, 281, 304, 322, 323, 343, 390, 392, 402, 426, 470, 503, 509, 512, 516, 517, 532, 532, 544, 551, 645, 648, 650, 661, 664, 672, 680, 692, 742, 751, 756, 759, 786, 798], "q = (0, 0, 1/2)": [52, 58, 67, 76, 77, 84, 87, 94, 94, 106, 108, 121, 121, 126, 132, 135, 137, 147, 160, 163, 163, 175, 177, 196, 197, 205, 206, 210, 214, 214, 215, 236, 242, 243, 248, 259, 272, 272, 278, 280, 285, 294, 317, 338, 350, 367, 368, 376, 481, 502, 505, 513, 525, 527, 534, 542, 554, 590, 645, 649, 661, 667, 669, 679, 693, 695, 709, 739, 754, 772, 781, 789]}, "dispersion_cm-1": {"(ζ, 0, 0)": {"ζ = 0": [-26, 0, 0, 0, 59, 63, 67, 99, 104, 114, 122, 129, 137, 142, 146, 153, 157, 158, 165, 168, 169, 170, 179, 195, 207, 209, 214, 219, 221, 228, 230, 234, 235, 240, 243, 252, 258, 276, 284, 293, 297, 302, 311, 330, 381, 408, 411, 414, 465, 504, 509, 512, 515, 516, 527, 533, 536, 552, 648, 649, 660, 661, 663, 674, 677, 693, 735, 745, 749, 770, 789, 798], "ζ = 1/2*": [-42, 40, 45, 64, 68, 79, 81, 98, 106, 108, 119, 119, 123, 131, 141, 147, 155, 157, 169, 170, 173, 177, 184, 190, 197, 197, 205, 206, 215, 223, 228, 230, 237, 242, 249, 258, 260, 277, 279, 280, 310, 312, 323, 333, 387, 402, 407, 417, 467, 506, 508, 510, 515, 516, 529, 535, 539, 551, 648, 650, 658, 662, 665, 670, 674, 692, 741, 743, 754, 765, 788, 798], "ζ = 1": [44, 47, 65, 68, 76, 76, 86, 94, 99, 101, 104, 109, 120, 134, 144, 151, 154, 160, 168, 172, 176, 176, 184, 188, 193, 197, 197, 201, 206, 212, 223, 230, 239, 242, 244, 257, 272, 274, 277, 281, 304, 322, 323, 343, 390, 392, 402, 426, 470, 503, 509, 512, 516, 517, 532, 532, 544, 551, 645, 648, 650, 661, 664, 672, 680, 692, 742, 751, 756, 759, 786, 798]}, "(0, ζ, 0)": {"ζ = 0": [-26, 0, 0, 0, 58, 63, 68, 104, 114, 116, 122, 122, 137, 142, 146, 149, 157, 158, 165, 165, 169, 170, 181, 195, 207, 209, 214, 214, 221, 228, 230, 230, 235, 241, 251, 258, 263, 270, 284, 297, 301, 302, 302, 330, 372, 399, 414, 436, 465, 503, 512, 512, 515, 516, 521, 536, 544, 552, 645, 649, 659, 661, 673, 674, 677, 682, 727, 745, 749, 770, 787, 807], "ζ = 5/12*": [-42, 33, 34, 55, 72, 77, 88, 101, 105, 109, 118, 128, 130, 130, 138, 149, 154, 157, 164, 164, 174, 175, 181, 195, 196, 202, 209, 212, 217, 223, 224, 234, 240, 243, 247, 257, 261, 270, 276, 290, 300, 312, 321, 332, 380, 400, 407, 432, 467, 503, 512, 512, 513, 516, 525, 534, 546, 550, 645, 649, 658, 664, 665, 671, 679, 686, 732, 747, 750, 767, 787, 805], "ζ = 1/2*": [-40, 38, 40, 57, 73, 89, 92, 98, 105, 106, 112, 125, 128, 133, 133, 152, 152, 154, 164, 166, 174, 177, 182, 193, 195, 200, 208, 211, 215, 221, 223, 232, 238, 246, 249, 257, 258, 272, 276, 288, 301, 315, 326, 332, 382, 400, 404, 430, 468, 503, 511, 512, 513, 517, 527, 534, 547, 549, 645, 649, 659, 661, 666, 670, 679, 688, 734, 748, 750, 766, 787, 804], "ζ = 1": [44, 47, 65, 68, 76, 76, 86, 94, 99, 101, 104, 109, 120, 134, 144, 151, 154, 160, 168, 172, 176, 176, 184, 188, 193, 197, 197, 201, 206, 212, 223, 230, 239, 242, 244, 257, 272, 274, 277, 281, 304, 322, 323, 343, 390, 392, 402, 426, 470, 503, 509, 512, 516, 517, 532, 532, 544, 551, 645, 648, 650, 661, 664, 672, 680, 692, 742, 751, 756, 759, 786, 798]}, "(0, 0, ζ)": {"ζ = 0": [-26, 0, 0, 0, 58, 63, 67, 99, 104, 114, 116, 124, 139, 142, 146, 146, 157, 165, 165, 165, 169, 170, 179, 207, 207, 213, 214, 214, 221, 228, 230, 230, 234, 238, 241, 252, 270, 271, 276, 284, 301, 302, 309, 311, 332, 399, 411, 415, 473, 503, 509, 512, 515, 521, 521, 533, 539, 602, 645, 649, 649, 660, 673, 673, 677, 693, 723, 749, 753, 774, 787, 798], "ζ = 1/4*": [25, 36, 39, 68, 74, 75, 87, 94, 98, 111, 113, 123, 132, 137, 138, 139, 149, 155, 156, 160, 163, 169, 174, 195, 201, 205, 210, 211, 218, 219, 232, 232, 244, 244, 248, 258, 273, 275, 278, 279, 296, 296, 307, 319, 336, 388, 392, 393, 478, 504, 505, 511, 523, 524, 527, 538, 547, 596, 645, 649, 654, 664, 671, 678, 681, 694, 718, 744, 754, 773, 784, 793], "ζ = 1/2": [52, 58, 67, 76, 77, 84, 87, 94, 94, 106, 108, 121, 121, 126, 132, 135, 137, 147, 160, 163, 163, 175, 177, 196, 197, 205, 206, 210, 214, 214, 215, 236, 242, 243, 248, 259, 272, 272, 278, 280, 285, 294, 317, 338, 350, 367, 368, 376, 481, 502, 505, 513, 525, 527, 534, 542, 554, 590, 645, 649, 661, 667, 669, 679, 693, 695, 709, 739, 754, 772, 781, 789]}}, "density_of_states": {"bin_width_cm-1": 50, "percent_of_modes": [2, 8, 12, 13, 12, 8, 6, 4, 1, 1, 10, 2, 1, 10, 3, 5, 0], "percent_imaginary": 0.9}, "mean_frequency_cm-1": null, "zero_point_energy_meV_per_atom": null, "vibrational_entropy_J_per_K_mol_atoms": null, "isochoric_heat_capacity_J_per_K_mol_atoms": null}, "ground_state": {"method": "r²SCAN", "program": "our DFT code", "energy_above_hull_meV_per_atom": 2, "magnetic_order": "none"}, "notes_on_the_results": {"notes": ["There are imaginary modes at 3 of the 6 wavevectors that were calculated. The lowest calculated mode is 30i cm⁻¹ at q = (1, 0, 1/2). It has 72% of its kinetic energy on O and 19% on Ga. O moves furthest. So the crystal would distort at 0 K, unless zero-point motion prevents it. Heat can make such a structure stable, which harmonic phonons can't show. The interpolation between the waves goes down to 43i cm⁻¹, which may be its own error.", "The sums over the modes don't count as values, since they need every mode to be real. With every imaginary mode, which is 0.9% of all, taken as a real one of the same size, the sums over the zone give a mean frequency of 341 cm⁻¹, a zero-point energy of 63.5 meV per atom, and at 298 K an entropy of 22.5 and a heat capacity of 19.3 J/(K·mol of atoms). The lowest gap in the spectrum runs from 436 to 465 cm⁻¹.", "The dispersion's lines are in the reciprocal axes of the conventional cell, and run from Γ up to the wave that doubles the primitive cell. A point with * is interpolated, which is least sure for the lowest branches, and can make a real mode imaginary. At ζ = 0 the longitudinal modes have their shift for that direction. A mode with * that lies below the lowest calculated one may be the interpolation's own error. Here the interpolation may well make the lowest modes too soft."]}, "run_times": {"this_property": ["Our DFT code, r²SCAN single point, 43 runs (24 atoms, 32 k-points): 27 to 34 s each on 4 vCPUs (AMD EPYC), summing to 21 min.", "Our DFT code, r²SCAN single point, 139 runs (48 atoms, 16 k-points): 12 to 28 s each on 16 vCPUs, summing to 40 min.", "Our DFT code, r²SCAN DFPT permittivity and Born charges with their ground state (24 atoms, 24 k-points, further k-points of its own for the field's response): 2.4 min on 4 vCPUs (Intel Xeon Platinum 8124M).", "phonopy, phonon spectrum and thermal properties from given force constants (24 atoms): 6 s on 4 vCPUs (AMD EPYC).", "phonopy, phonon density of states from given force constants (24 atoms): 3 s on 4 vCPUs (AMD EPYC).", "phonopy, phonon dispersion from given force constants (24 atoms): 3 s on 4 vCPUs (AMD EPYC).", "Together these used 12 vCPU-hours."]}}